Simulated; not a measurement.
{"formula": "ThICl3", "space_group": "C2/m", "property": "orbital make-up of the electronic states", "method": {"name": "r²SCAN+rVV10, with Löwdin's projections of the states", "program": "our DFT code", "known_error": "In our tests on 61 crystals, our DFT code and VASP agreed within 0.05 eV on a centre and 1 point on a share nine times in ten, but another choice of orbitals often changes a share by 10 to 60% of itself, and typically moves a centre by 0.1 eV, or by 0.3 for an early metal's d and 0.7 for a metal's p."}, "notes": ["Our DFT code projects the states on free atoms' orbitals, made orthogonal by Löwdin's method, and our own script averages over energy, so counts and shares are approximate.", "A shell's centre is the mean energy of the middle 80% of its filled states, over all its element's atoms, and its marks are the means around their 10% and 90% points. Its count includes its share of the bonds, so a formally empty shell has one too.", "Energies are from the valence-band top, and states are counted down to −12 eV, or −17 for Th 6d, I 5p and Cl 3p. A shell may have gaps between its marks, so its centre is a mean and needn't be a level. Weight in a distant band can pull a mark far out, and the centre too.", "The shares of the highest filled and the lowest empty state are means over any states that are degenerate with them. Those within 0.3 eV can differ, since a flatter band nearby can outweigh that state.", "In reality the 5f states of Th are much changed by spin–orbit coupling and by correlation, which are left out, so their figures are only a rough guide.", "The rest of the states lies in shells that aren't named, such as most elements' outer s, or in no orbital, as between the atoms. Most metals' empty p shells aren't projected on, so their neighbours' counts and shares take in part of that weight.", "The d shell of Th is wide enough to take in part of the neighbours' states, so its weight in the filled states can be too high.", "The f shell of Th is empty in the free atom, so its count is mixed in from other states, and its weight in the filled states depends much on the projection.", "r²SCAN puts the empty f levels of Th too low, so their share of the lowest empty states can be too high.", "These states are calculated without spin–orbit coupling, which would split I 5p, Th 5f and Th 6d.", "The remaining notes are on the crystal's structure and ground state.", "The gap of a halide in r²SCAN+rVV10 is typically 25 to 35% too narrow, by our tests.", "With spin–orbit coupling a gap in r²SCAN+rVV10 is usually too narrow, so it needn't be nearer the real one than the gap without."], "caution": "The crystal's structure or ground state is in some doubt; see the notes after the results.", "structure": {"cell": {"a": 12.116, "b": 8.543, "c": 6.256, "beta": 109.27}, "sites": [["Th", "4i", 0.205, 0, 0.3977], ["I", "4i", 0.0883, 0, 0.8054], ["Cl", "4i", 0.3754, 0, 0.246], ["Cl", "8j", 0.146, 0.305, 0.2658]], "relaxed_in": "r²SCAN+rVV10", "starting_structure": "a calculated one, made by putting other elements into a structure from the Materials Project or the Crystallography Open Database and relaxing it with the learned potential PET-OMat"}, "values": {"filled_shells": {"Th 6d": {"electrons_per_atom": 2.1, "centre_eV": null, "lower_mark_eV": null, "upper_mark_eV": -1.3}, "Th 5f": {"electrons_per_atom": 0.6, "centre_eV": -1.77, "lower_mark_eV": -3.1, "upper_mark_eV": -0.5}, "I 5p": {"electrons_per_atom": 5.2, "centre_eV": -1.14, "lower_mark_eV": -3.0, "upper_mark_eV": -0.3}, "Cl 3p": {"electrons_per_atom": 5.3, "centre_eV": -2.28, "lower_mark_eV": -3.6, "upper_mark_eV": -1.0}}, "shares_within_0.3_eV_of_the_valence_band_top_percent": {"I 5p": 76, "Cl 3p": 19, "Th 6d": 2, "Th 5f": 2, "the rest": 1}, "shares_within_0.3_eV_of_the_conduction_band_bottom_percent": {"Th 5f": 85, "Th 6d": 10, "Cl 3p": 2, "the rest": 3}, "shares_of_the_highest_filled_state_percent": {"I 5p": 84, "Cl 3p": 14, "Th 6d": 1}, "shares_of_the_lowest_empty_state_percent": {"Th 5f": 52, "Th 6d": 37, "Cl 3p": 3, "the rest": 8}}, "ground_state": {"method": "r²SCAN+rVV10", "program": "our DFT code", "energy_above_hull_meV_per_atom": 41, "magnetic_order": "none"}, "notes_on_the_results": {"notes": ["Part of Th 6d lies far down, among the s bands, which pull its lower mark down to −13.6 eV, and can pull its centre too, which comes out at −4.04 eV, so neither is given as a value.", "The remaining notes are on the crystal's structure and ground state.", "The crystal's relaxation moved far from the starting structure.", "The crystal's strongest bonds, judged by their lengths, formed layers before its relaxation, and now form a three-dimensional network."]}, "run_times": {"this_property": ["Our DFT code, r²SCAN+rVV10 single point with density of states (10 atoms, 80 k-points, 640-point k-mesh for the density of states): 33 s on 16 vCPUs (AMD EPYC)."]}}